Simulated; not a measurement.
{"property": "adsorption energy", "adsorbate": "AlBr3", "adsorbate_name": "aluminium tribromide", "adsorbate_formula": "AlBr3", "surface": "bare Cu(111)", "series": ["Adsorption of compounds of Al on bare Cu(111), changing the ligands", "Adsorption of the compounds MBr3 on bare Cu(111), changing the central atom M", "Adsorption of AlBr3 on the metals, nitrides and oxides that meet in selective deposition, changing the surface"], "definition": "The energy of the slab with one adsorbate, less those of the relaxed clean slab and the free adsorbate, so that a negative one means binding. It has no zero-point, thermal or spin–orbit term.", "method": "Plane-wave PAW DFT, with a dipole correction and Gaussian smearing of 0.2 eV, extrapolated to none. r²SCAN+rVV10 relaxed the slabs at a cutoff of 570 eV with a shifted 2×2 mesh, and their energies are single points with a shifted 4×4 mesh. rev-vdW-DF2 and vdW-DF2 each relaxed the lowest structure and its references again, with no search of its own (so a looser form may be lower in it) and with the slab scaled to its own lattice, at 510 eV (570 for vdW-DF2). The free adsorbate is in a box, at Γ with 0.01 eV of smearing. The DFT code's cutoffs are the middle of a smooth edge, and its single points have its search for lower electronic states. The slab's runs have no spin.", "slab": "The slab was cut from the bulk crystal, with 4 atomic layers. The lowest 2 are held at the bulk's places. Its cell has 64 Cu, and one adsorbate on one side, which is 1.14 per nm².", "search": "The learned potential PET-MAD with D3 and another learned potential proposed poses from 208 starts and 48 further moves. DFT took a few steps in 10 trials, and went on to relax 4. The search was for the whole molecule, and didn't look for its reactions, whose products may lie much lower. Starts were put in contact, so a barrier may lie between the gas and a structure here.", "known_errors": "Against 16 measured energies of NH₃ and small organic molecules on Cu, Ag, Au and Pt, r²SCAN+rVV10 failed our check. It missed them by 0.22 eV on average (31% of their mean), always binding too strongly, and changes between like cases by 0.22 eV (42%). The other methods' errors in the energies were 11% in rev-vdW-DF2, 34% in vdW-DF2 and 55% in RPBE (4 cases). None of those adsorbates had Al or Br. Against the RPA on its own structures, on Cu, Ru, Mo and TiN, r²SCAN+rVV10 bound molecules more strongly by 0.42 eV on average (44%, in 38 cases), and atoms and radicals by 0.45 eV (12%, in 17). rev-vdW-DF2 did so by 21% and 13%. In 70 random cases, two searches that were at least as thorough as this one differed by over 0.05 eV in five (by up to 1.2 eV, or about 50%), and in a sixth only one of them found a minimum with the molecule whole. So a lower structure is missed in a few per cent or more. In 25 cases, 1.3 to 2 times the area moved the energy by 0.02 eV on average (1%), and 0.19 at most. On ten metallic faces two more held layers moved CO's and O's energies by 0.06 eV on average (2%), and by 0.13 at most.", "notes": ["The energies count from a single molecule, but its vapour can be largely dimers or larger clusters, from which it would bind less strongly."], "adsorption_energy_eV": {"r²SCAN+rVV10": -2.0, "rev-vdW-DF2": -1.61, "vdW-DF2": -0.91}, "agreement": "The 3 functionals agree on the sign. They span 1.09 eV, or 54% of r²SCAN+rVV10's value.", "log10_of_the_desorption_rate_per_s": {"about": "Only an estimate, which takes the binding energy for the barrier. Its prefactor of 1e16 per second is assumed, and could be off by two or three powers of ten. Each 0.1 eV of error in the energy is about another, and r²SCAN+rVV10 mostly binds too strongly, so the true rate is probably higher, and may lie outside the range. A reaction may come first.", "150 °C": {"r²SCAN+rVV10": -8, "range_over_the_functionals": [-8, 5]}, "300 °C": {"r²SCAN+rVV10": -2, "range_over_the_functionals": [-2, 8]}}, "in_r²SCAN+rVV10": {"geometry": {"about": "A bond here is a distance within 0.4 Å of the sum of two covalent radii, or 0.3 Å with H.", "binding": "Its Al is bonded to 3 Cu of the surface; 1 of its Br is bonded to 3 Cu of the surface; 1 of its Br is bonded to 2 Cu of the surface.", "bonds_to_the_surface": {"adsorbate Al (which had bonds to 3 Br) to surface Cu": {"ang": [2.44, 2.54, 2.61], "bond_index_ICOBI": [0.24, 0.23, 0.27]}, "adsorbate Br (which had bonds to 1 Al) to surface Cu": {"ang": [2.7, 2.72, 2.72, 2.77, 2.86], "bond_index_ICOBI": [0.1, 0.07, 0.1, 0.09, 0.07]}}, "height_of_its_lowest_Al_over_the_outermost_Cu_ang": 2.05, "its_most_changed_bonds_free_and_adsorbed_ang": {"Al–Br": [[2.223, 2.552], [2.223, 2.461], [2.223, 2.258]]}, "angles_free_and_adsorbed_deg": {"at its bonded Al": [[120.0, 120.0, 120.0], [94.9, 106.5, 110.2]]}, "largest_move_in_the_slab_but_for_H_ang": {"Cu": 0.08}, "shortest_distance_to_its_periodic_images_ang": 6.58}, "parts_of_the_energy_eV": {"straining_the_slab": 0.06, "straining_the_adsorbate": 1.88, "joining_the_two_in_those_shapes": -3.94}, "rVV10's_term_within_the_whole_eV": -0.58, "bader_charges_e": {"net_on_the_adsorbate's_atoms": -0.08, "at_its_closest_bonds_before_and_after": {"adsorbate Al (which had bonds to 3 Br)": [2.34, 1.95], "adsorbate Br (which had bonds to 1 Al)": [-0.78, -0.6], "surface Cu": [-0.03, -0.17]}}, "dipole_of_the_free_adsorbate_debye": 0.01, "work_function_clean_and_covered_eV": [4.93, 5.21], "d_band_centre_of_the_clean_site_from_the_fermi_level_eV": {"Cu": -2.6}, "vibrations": {"about": "Harmonic and unscaled. The slab is fixed but for atoms bonded to the adsorbate (unless 6.5 or more times as heavy as their partner), so some modes are partly the slab's. The zero-point change is with all of it fixed. The adsorbed list has only modes with over 12% of their kinetic energy on the adsorbate, so it may lack the Br–Cu stretching against the surface, in which mostly the slab's lighter atom moves. Modes against the surface are rough, and those under 100 cm⁻¹ aren't listed.", "free_per_cm": [510, 507, 231, 169], "adsorbed_per_cm": [450, 270, 239, 211, 179, 125, 117], "change_of_zero_point_energy_on_adsorption_eV": -0.01}, "other_relaxed_structures": [{"binding": "Its Al is bonded to 3 Cu of the surface; 1 of its Br is bonded to 1 Cu of the surface; 1 of its Br is bonded to 3 Cu of the surface.", "closest_bonds": ["adsorbate Al (which had bonds to 3 Br) to surface Cu, 2.53 Å", "adsorbate Al (which had bonds to 3 Br) to surface Cu, 2.53 Å"], "energy_from_the_same_zero_eV": -2.0}, {"binding": "Its Al is bonded to 3 Cu of the surface; 2 of its Br are each bonded to 2 Cu of the surface.", "closest_bonds": ["adsorbate Al (which had bonds to 3 Br) to surface Cu, 2.49 Å", "adsorbate Al (which had bonds to 3 Br) to surface Cu, 2.50 Å"], "energy_from_the_same_zero_eV": -2.0}], "structure": {"about": "In Å, from the slab's nearest atom, with z along the outward normal.", "cell_ang": [[10.07, 0.0, 0.0], [-5.035, 8.721, 0.0], [0.0, 0.0, 27.0]], "adsorbate": ["Al -1.11 -0.46 2.13", "Br -1.35 -1.85 3.89", "Br -2.38 1.61 2.50", "Br 1.18 0.64 2.37"], "nearest_atoms_of_the_slab": ["Cu 0.00 0.00 0.00", "Cu -2.54 0.00 0.07", "Cu -1.28 -2.13 0.13", "Cu 2.53 0.02 0.11", "Cu -1.28 2.24 0.10", "Cu 1.26 2.23 0.11", "Cu -3.81 2.22 0.09", "Cu 1.25 -2.18 0.06", "Cu -2.53 4.41 0.06", "Cu -3.79 -2.15 0.08", "Cu 3.77 2.23 0.06"]}}, "as_the_other_functionals_relaxed_it": {"rev-vdW-DF2": {"lattice_longer_by_percent": 1.3, "binding": "Its Al is bonded to 3 Cu of the surface; 1 of its Br is bonded to 1 Cu of the surface; 1 of its Br is bonded to 3 Cu of the surface.", "bond_from_its_Al_to_Cu_ang": 2.44}, "vdW-DF2": {"lattice_longer_by_percent": 5.4, "binding": "Its Al is bonded to 3 Cu of the surface, in a hollow with an atom of the next layer beneath it.", "bond_from_its_Al_to_Cu_ang": 2.69}}, "orbital_levels_from_the_vacuum_eV": {"about": "An empty level within 1.2 eV of the vacuum is left out.", "r²SCAN+rVV10": {"free_adsorbate": {"highest_filled": -7.65, "lowest_empty": -2.07}}}, "runs_below": "They are those on the slab with its adsorbate, and any that ran out of memory. The references' had like inputs, and are left out with their warnings. The first steps were stopped after six on purpose, which the DFT code can call a failure.", "run_times": ["relaxations with a learned potential, and not DFT (68 atoms): 26 s on one shared H100.", "search for poses with the learned potential PET-MAD-S 1.6.0 and D3 (68 atoms): 833 s on 16 vCPUs (AMD EPYC).", "r²SCAN+rVV10 first steps from several poses in the DFT code, 3 runs (68 atoms): 391 to 751 s each on 8 vCPUs (AMD EPYC).", "r²SCAN+rVV10 relaxation, 3 runs (68 atoms): 72 to 75 s each on 8 vCPUs (AMD EPYC).", "r²SCAN+rVV10 forces at displaced structures, for vibrations, in the DFT code, 2 runs (68 atoms): 3,929 to 4,459 s each on 8 vCPUs (AMD EPYC).", "r²SCAN+rVV10 single point, 5 runs (68 atoms): 300 to 545 s each on 16 vCPUs (AMD EPYC, Intel Xeon).", "rev-vdW-DF2 relaxation (68 atoms): 137 s on 8 vCPUs (AMD EPYC).", "rev-vdW-DF2 single point (68 atoms): 87 s on 16 vCPUs (AMD EPYC).", "vdW-DF2 relaxation (68 atoms): 296 s on 8 vCPUs (AMD EPYC).", "vdW-DF2 single point (68 atoms): 47 s on 16 vCPUs (AMD EPYC)."]}